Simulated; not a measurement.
{"material": "amorphous Al₅₄Hf₃₇Y₉ oxide", "family": "amorphous high-κ oxides", "design": {"base": "Al", "second": "Y", "second_percent": 9, "third": "Hf", "third_percent": 37, "fourth": null, "fourth_percent": 0, "nitrogen": 0}, "nominal_atomic_percent": {"Al": 20.11, "Hf": 13.78, "O": 62.76, "Y": 3.35}, "method": "One cell of this glass, which learned potentials quenched from the melt and DFT then relaxed. One cell's values scatter about the glass's. Springs kept the hot anions from pairing. So fast a quench leaves more disorder than a real glass has, and the composition may really crystallise or unmix. VASP then calculated the cells in r²SCAN+rVV10 at one k-point, without spin. A cell counts as relaxed if no force is over 0.15 eV/Å. A learned potential proposes how the ions follow a strain or a field, and directions in which it slides are pinned. That can leave one cell's modulus a fifth too high. The moduli are Voigt's averages, an upper bound. Neighbours are counted within 1.32 times the cation's usual distance to its three nearest anions, and their means are over the cations. The mean bond length averages each kind of bond's median. The formation energy is from the elements' crystals and molecules, whose runs had their own cutoff and k-meshes, with no correction. The electrons' responses are plain r²SCAN's. The spectrum is of independent electrons on a finer mesh, with the empty bands raised by HSE06's shift. Tauc's line is fitted where α is 30,000 to 200,000 per cm, and no gap is given where it ends well below the cells' lowest transitions. The index is at 633 nm, from ε∞ in a finite field, with that spectrum's dispersion.", "check_against_measurements": {"summary": "Against measurements on dense films and bulk glasses of oxides and oxynitrides, this method's mean error, and its root-mean-square error in a change, were: density 1% low and 5% (45 cases); Young's modulus 18% low and 21% (29 cases); index 1% high and 3% (34 cases); dielectric constant κ 3% low and 37% (76 cases); Tauc gap 13% low and 23% (31 cases, and 1 with no value). Over amorphous materials of all sorts, they were 1% high and 2% for 50 bond lengths, and 1% high and 13% for 53 coordination numbers. No formation energy or thermal conductivity was compared.", "properties": {"density": {"bar": "met", "least_change_taken_as_resolved": "12%"}, "Young's modulus": {"bar": "missed, with an error in a change of 21% (23% among films), against a bar of 11% and 64% for predicting no change", "least_change_taken_as_resolved": "26%"}, "refractive index": {"bar": "missed, with an error in a change of 4.1% among films, against a bar of 3.5% and 19% for predicting no change", "least_change_taken_as_resolved": "7%"}, "dielectric constant κ": {"bar": "missed, with an error in a change of 37% (45% among films), against a bar of 15% and 90% for predicting no change", "least_change_taken_as_resolved": "57%"}, "Tauc gap": {"bar": "missed, with an error in a change of 23%, against a bar of 9% and 39% for predicting no change", "least_change_taken_as_resolved": "26%"}, "mean bond length": {"bar": "missed, with an error in a change of 2.7% among films, against a bar of 2% and 22% for predicting no change", "least_change_taken_as_resolved": "4%"}, "mean coordination number": {"bar": "missed, with an error in a change of 13% (15% among films), against a bar of 10% and 69% for predicting no change", "least_change_taken_as_resolved": "17%"}}}, "atoms_in_the_cell": {"Al": 21, "Hf": 14, "O": 64, "Y": 3}, "density_g_per_cm3": 5.983, "youngs_modulus_gpa": 149.746, "mean_coordination": 5.289, "mean_bond_length_angstrom": 1.979, "formation_energy_ev_per_atom": -3.459, "static_dielectric_constant": 12.131, "refractive_index": 1.869, "tauc_gap_ev": 5.578, "bulk_modulus_gpa": 125.647, "shear_modulus_gpa": 57.534, "electronic_dielectric_constant": 3.415, "hse06_gap_between_levels_at_gamma_ev": 5.458, "failures": [], "structure_from_the_learned_potential": {"cubic_cell_side_angstrom": 10.663, "positions_angstrom": {"Al": [[9.751, 9.656, 8.121], [8.981, 4.383, 1.229], [6.176, 8.079, 6.026], [7.967, 5.782, 9.371], [1.912, 10.567, 7.282], [0.321, 5.227, 9.001], [0.138, 1.898, 1.105], [0.827, 4.898, 5.586], [0.347, 2.004, 8.285], [5.963, 0.531, 1.159], [5.57, 0.93, 4.331], [7.104, 4.38, 4.081], [9.722, 5.915, 3.724], [1.449, 7.367, 7.096], [5.628, 5.235, 7.044], [1.447, 9.819, 1.192], [7.16, 7.245, 3.053], [4.97, 8.759, 3.226], [2.42, 3.838, 9.97], [8.16, 1.872, 3.035], [2.556, 7.107, 10.353]], "Hf": [[9.249, 6.684, 6.562], [3.367, 2.473, 6.261], [4.557, 5.454, 1.978], [8.265, 3.447, 6.638], [9.591, 9.357, 3.613], [6.396, 0.475, 7.517], [6.087, 3.475, 9.844], [2.571, 9.507, 4.52], [3.688, 1.002, 9.475], [6.01, 8.467, 0.18], [1.387, 4.981, 1.899], [4.013, 8.606, 8.237], [8.561, 0.601, 10.265], [3.757, 5.833, 4.903]], "O": [[4.174, 4.378, 6.422], [8.339, 8.272, 2.364], [9.763, 7.477, 4.649], [1.453, 8.346, 0.247], [1.65, 3.34, 5.675], [2.886, 6.393, 1.359], [6.735, 1.657, 10.469], [7.266, 10.009, 0.534], [5.488, 5.171, 3.76], [5.205, 10.029, 9.39], [6.359, 8.226, 4.277], [9.739, 9.589, 9.871], [7.655, 7.732, 6.814], [8.196, 10.571, 8.208], [4.555, 1.342, 7.616], [1.582, 0.842, 0.556], [3.95, 3.154, 9.402], [9.056, 0.581, 3.998], [2.703, 10.002, 8.808], [7.843, 2.839, 4.707], [2.422, 8.884, 6.582], [4.337, 7.617, 10.031], [6.869, 4.821, 5.895], [5.401, 9.336, 6.934], [0.496, 5.765, 7.318], [4.34, 1.185, 0.716], [10.154, 1.707, 9.81], [9.755, 6.173, 9.773], [7.489, 7.311, 10.186], [7.892, 4.391, 10.489], [0.658, 5.133, 3.753], [9.893, 5.908, 1.868], [9.649, 4.967, 5.42], [10.591, 3.679, 1.022], [2.491, 10.076, 2.602], [2.37, 0.646, 5.652], [2.492, 7.231, 8.494], [2.139, 1.619, 8.005], [1.701, 5.496, 10.169], [0.589, 9.826, 4.636], [0.984, 3.589, 8.922], [6.642, 0.656, 5.65], [0.843, 1.96, 2.89], [5.773, 7.158, 1.923], [0.195, 0.18, 7.458], [3.076, 4.782, 3.29], [2.515, 3.503, 1.046], [9.098, 1.365, 1.466], [10.561, 9.468, 1.95], [4.289, 2.152, 4.481], [4.521, 10.174, 4.231], [5.188, 9.587, 1.715], [4.973, 6.819, 6.474], [3.685, 7.726, 3.959], [8.64, 5.13, 7.822], [6.171, 5.218, 8.703], [10.435, 8.173, 7.37], [6.998, 2.554, 7.931], [7.953, 5.865, 3.648], [5.339, 4.158, 0.851], [1.993, 6.363, 5.637], [6.474, 1.168, 2.787], [7.985, 3.624, 2.477], [10.004, 2.506, 6.872]], "Y": [[2.956, 1.715, 2.374], [0.248, 1.445, 4.963], [9.653, 7.882, 0.533]]}}, "structure_relaxed_by_dft": {"cubic_cell_side_angstrom": 10.653, "positions_angstrom": {"Al": [[9.732, 9.645, 8.099], [8.984, 4.378, 1.218], [6.162, 8.088, 6.017], [7.95, 5.771, 9.365], [1.906, 10.548, 7.275], [0.309, 5.22, 8.987], [0.154, 1.891, 1.078], [0.821, 4.885, 5.586], [0.341, 2.0, 8.271], [5.965, 0.528, 1.157], [5.58, 0.938, 4.337], [7.1, 4.383, 4.07], [9.716, 5.91, 3.714], [1.439, 7.352, 7.084], [5.631, 5.245, 7.039], [1.465, 9.811, 1.186], [7.153, 7.243, 3.046], [4.958, 8.748, 3.218], [2.404, 3.836, 9.953], [8.152, 1.88, 3.031], [2.55, 7.09, 10.347]], "Hf": [[9.226, 6.679, 6.541], [3.372, 2.466, 6.29], [4.554, 5.444, 1.973], [8.249, 3.447, 6.625], [9.588, 9.359, 3.598], [6.371, 0.475, 7.531], [6.075, 3.467, 9.819], [2.58, 9.501, 4.518], [3.652, 0.988, 9.507], [5.996, 8.463, 0.176], [1.386, 4.969, 1.899], [3.999, 8.578, 8.228], [8.555, 0.597, 10.258], [3.752, 5.811, 4.899]], "O": [[4.192, 4.37, 6.42], [8.346, 8.259, 2.362], [9.757, 7.472, 4.641], [1.457, 8.337, 0.249], [1.659, 3.335, 5.677], [2.876, 6.383, 1.366], [6.714, 1.632, 10.419], [7.273, 9.997, 0.547], [5.486, 5.17, 3.753], [5.188, 10.003, 9.397], [6.351, 8.222, 4.27], [9.723, 9.573, 9.847], [7.647, 7.761, 6.812], [8.191, 10.584, 8.195], [4.54, 1.343, 7.64], [1.626, 0.839, 0.529], [3.934, 3.148, 9.389], [9.053, 0.592, 3.991], [2.696, 9.983, 8.789], [7.8, 2.832, 4.706], [2.413, 8.865, 6.575], [4.321, 7.593, 10.027], [6.881, 4.857, 5.886], [5.378, 9.336, 6.932], [0.473, 5.757, 7.302], [4.344, 1.187, 0.739], [10.175, 1.686, 9.812], [9.737, 6.166, 9.761], [7.473, 7.296, 10.182], [7.884, 4.371, 10.476], [0.665, 5.143, 3.759], [9.898, 5.901, 1.863], [9.63, 4.948, 5.408], [10.589, 3.671, 1.005], [2.499, 10.062, 2.6], [2.385, 0.641, 5.655], [2.474, 7.21, 8.488], [2.123, 1.608, 8.005], [1.686, 5.488, 10.163], [0.594, 9.813, 4.624], [0.972, 3.589, 8.896], [6.639, 0.657, 5.666], [0.855, 1.955, 2.871], [5.764, 7.153, 1.921], [0.186, 0.18, 7.436], [3.077, 4.757, 3.278], [2.515, 3.491, 1.036], [9.089, 1.378, 1.461], [10.554, 9.494, 1.933], [4.295, 2.155, 4.501], [4.526, 10.172, 4.225], [5.182, 9.575, 1.708], [4.963, 6.823, 6.467], [3.684, 7.711, 3.965], [8.615, 5.127, 7.812], [6.157, 5.222, 8.703], [10.42, 8.161, 7.358], [6.969, 2.57, 7.916], [7.95, 5.867, 3.64], [5.348, 4.14, 0.859], [1.995, 6.346, 5.637], [6.47, 1.173, 2.784], [8.006, 3.63, 2.482], [9.988, 2.504, 6.862]], "Y": [[2.981, 1.743, 2.4], [0.254, 1.443, 4.96], [9.65, 7.878, 0.527]]}}, "run_times": ["melt and quench on the learned potential PET-MAD-S 1.6 (with VASP's single points, to correct its pressure), 6 runs (102 atoms): 5,725 to 5,938 s each on 4 vCPUs (AMD EPYC).", "r²SCAN+rVV10 relaxation in VASP, 6 runs (102 atoms): 375 to 535 s each on 16 vCPUs (AMD EPYC, Intel Xeon).", "r²SCAN response to a field in VASP, 4 runs (102 atoms): 867 to 1,927 s each on 16 vCPUs (AMD EPYC, Intel Xeon).", "r²SCAN+rVV10 force constants in VASP, 4 runs (102 atoms): 543 to 969 s each on 16 vCPUs (AMD EPYC).", "r²SCAN+rVV10 elastic constants in VASP, 6 runs (102 atoms): 667 to 1,782 s each on 16 vCPUs (AMD EPYC, Intel Xeon).", "HSE06 levels in VASP, 4 runs (102 atoms): 126 to 279 s each on 16 vCPUs (AMD EPYC, Intel Xeon).", "r²SCAN optical spectrum in VASP, 4 runs (102 atoms): 544 to 658 s each on 16 vCPUs (AMD EPYC, Intel Xeon)."]}